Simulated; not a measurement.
{"formula": "GaSb", "space_group": "F-43m", "property": "core-level shift in X-ray photoemission", "of": {"line": "Sb 3d", "reference": "antimony, in space group 166"}, "method": {"name": "r²SCAN without spin–orbit coupling, with a core electron taken out of one atom in a supercell of 32 atoms, and the valence electrons relaxed (ΔSCF). Our own script subtracts the reference crystal's result", "program": "VASP 6.6.1, with our DFT code and pydefect 0.10.1 for a charged supercell's images", "known_error": "In our tests on 31 lines of mostly covalent crystals with a gap and no oxygen or halogen, it missed the measured shifts by 0.3 eV on average, usually too high, and by about 0.9 in diamond, AlN and ZnS, while in ionic oxides most shifts were about 1 eV too high."}, "notes": ["The hole leaves the supercell charged. The screening part includes a correction of +0.14 eV for its periodic images, with the electrons' permittivity of 15.2 that our DFT code gives in r²SCAN.", "Counted from the valence band's top, as the known error's measurements of such crystals are too, a shift tells as much of that top as of the atom's charge. Counted from the Fermi level, as most spectra are, the line would lie higher by up to that top's real distance from the conduction band. The top is r²SCAN's, whose error differs between kinds of state, so a small shift between two crystals with unlike tops may be the functional's.", "If the valence band's top is mainly of the p states of Sb, spin–orbit coupling would raise it, and the shift with it, by tenths of an eV.", "A positive shift is a higher binding energy than the reference's. The initial-state part is from the level's depth in the ground state, and the screening part is positive where the hole is screened less well than in the reference. Satellites, vibrations and surfaces are left out.", "The level's depth is from the crystal's own cell, and the screening part from two runs of the supercell with the same settings, with the hole and without. There the hole's atom is a species of its own, and the others may have softer PAW files.", "The reference was calculated at its measured structure.", "The remaining notes are on the crystal's structure and ground state.", "Without spin–orbit coupling, a narrow gap in r²SCAN+rVV10 of a compound of Sb, Te, Hg or Tl can be too wide as well as too narrow.", "With spin–orbit coupling a gap in r²SCAN+rVV10 is usually too narrow, so it needn't be nearer the real one than the gap without."], "values": {"binding_energy_from_the_valence_band_top_eV": 527.8, "binding_energy_shift_eV": -0.4, "initial_state_part_eV": -0.76, "screening_part_eV": 0.36, "counted_from": "the valence band's top", "reference_counted_from": "the Fermi level"}, "structure": {"cell": {"a": 6.104}, "sites": [["Ga", "4a", 0, 0, 0], ["Sb", "4c", 0.25, 0.25, 0.25]], "relaxed_in": "r²SCAN+rVV10", "starting_structure": "a calculated one from the Materials Project"}, "ground_state": {"method": "r²SCAN+rVV10", "program": "our DFT code", "energy_above_hull_meV_per_atom": 0, "magnetic_order": "none"}, "run_times": {"this_property": ["Our DFT code, r²SCAN DFPT permittivity and Born charges with their ground state (2 atoms, 8×8×8 k-mesh, 8×8×8 k-mesh for the density and further k-points of its own for the field's response): 12 s on 4 vCPUs (AMD EPYC).", "pydefect, image-charge correction: 2 s on 4 vCPUs (AMD EPYC).", "Its runs, timed or not, include those on its reference."]}}